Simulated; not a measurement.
{"formula": "AmZr2F12", "space_group": "C2/m", "property": "Bader charges", "method": {"name": "r²SCAN, with Bader's analysis of the density", "program": "our DFT code", "known_error": "In our tests on over 100 crystals, our DFT code's and VASP's mean charges of an element differed by 0.01 e in the median, and by about 0.3 e at most, in perchlorates, where our DFT code's match a calculation with all the electrons."}, "notes": ["A Bader charge is not an oxidation state: in a salt it's usually smaller, and in an alloy it also counts how the atoms share the space.", "Our own script averages the atoms' charges, and gives any maximum of the density on a bond between two like atoms of a non-metal or metalloid to those atoms.", "The values leave out spin–orbit coupling.", "The remaining notes are on the crystal's structure and ground state.", "Nearly all the compounds of Am from which the hull is built are copies of like elements' compounds, so a missing competing phase is likelier than usual.", "A partly filled 5f shell has several states in r²SCAN, and a calculation can end in one that is up to 0.1 eV per atom above the lowest, with another gap and another ranking of the magnetic orders. In our tests against measurement, r²SCAN bound trivalent americium too weakly, by about 0.8 eV for each Am atom, and tetravalent by 0.4. So it can make americium divalent where it really isn't.", "r²SCAN puts the filled 5f levels of americium too high and the empty ones too low, so the real gap may be much wider than r²SCAN's, as it was by 1.5 to 2 eV in our tests of three dioxides.", "With spin–orbit coupling a gap in r²SCAN is usually too narrow, so it needn't be nearer the real one than the gap without.", "r²SCAN can choose the wrong magnetic order, or give one to a crystal that really has none."], "caution": "The crystal's structure or ground state is in some doubt; see the notes after the results.", "values": {"mean_charges_e": {"Am": 2.82, "Zr": 2.93, "F": -0.72}, "mean_basin_volumes_Å3": {"Am": 13.9, "Zr": 9.5, "F": 13.4}}, "structure": {"cell": {"a": 12.479, "b": 10.28, "c": 7.844, "beta": 128.6}, "sites": [["Am", "4g", 0, 0.2222, 0], ["Zr", "4i", 0.1893, 0, 0.5674], ["Zr", "4i", 0.3511, 0, 0.2229], ["F", "2a", 0, 0, 0], ["F", "2c", 0, 0, 0.5], ["F", "4h", 0, 0.3844, 0.5], ["F", "4i", 0.2252, 0, 0.862], ["F", "4i", 0.2908, 0, 0.4323], ["F", "8j", 0.0614, 0.3706, 0.8654], ["F", "8j", 0.0752, 0.1397, 0.326], ["F", "8j", 0.1844, 0.3451, 0.2797], ["F", "8j", 0.2095, 0.1455, 0.1092]], "relaxed_in": "r²SCAN", "starting_structure": "a guess, made by putting other elements into another crystal's structure, with its cell estimated from like compounds, by learned potentials and a fit to DFT's volumes"}, "ground_state": {"method": "r²SCAN", "program": "our DFT code", "energy_above_hull_meV_per_atom": 12, "magnetic_order": "ferromagnetic", "kind_of_order_is_decided_in_this_method": false}, "notes_on_the_results": {"notes": ["The remaining notes are on the crystal's structure and ground state.", "The ground state's moments on americium are the spins alone, without the orbital moments that spin–orbit coupling brings. The real moments on americium, and their order, may be quite different, or they may vanish.", "The magnetic order is undecided, since the lowest states are too close to rank with confidence.", "A distortion to a lower symmetry shifts atoms by up to 0.07 Å, which is averaged out in the structure that is given."]}, "run_times": {"this_property": ["Our DFT code, r²SCAN single point with Bader charges (60 atoms, 64 k-points, spin-polarised): 34 min on 16 vCPUs (Intel Xeon)."]}}